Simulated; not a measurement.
{"formula": "C10H6CdN10O6", "space_group": "C2/c", "property": "relaxed structure and formation energy", "method": {"name": "r²SCAN+rVV10", "program": "dft", "known_error": "On molecular and organic crystals with hydrogen in our tests, none with a Hubbard U, it put 14 formation energies 0.1 eV per atom below their measured enthalpies, and made volumes 5% too small, on average. Its competing phases and elements may have used any of our builds. Put on one zero, their energies agreed within 0.13 meV per atom in nine of ten, but about one magnetic run in fifty ended in another state."}, "notes": ["The hull is built from a list of measured and predicted phases of these elements, in the same method. Most of those were relaxed by a learned potential and then loosely by DFT, which in a few left the potential's cell as it was.", "An organic compound can lie far above the hull and still keep, since its bonds change only over high barriers.", "The groups are judged by their atoms' distances, and leave out bonds to metals.", "A label such as C1 counts that element's sites, in the structure's order.", "The formation energy is relative to hcp Cd, graphite, O₂ molecules, N₂ molecules and H₂ molecules.", "Our list of phases has no other structure of this formula, so none was compared.", "The gap in r²SCAN+rVV10 is typically 20 to 30% too narrow, by our tests."], "values": {"formation_energy_eV_per_atom": -0.022, "energy_above_hull_meV_per_atom": 535, "cohesive_energy_eV_per_atom": 4.79, "band_gap_eV": 1.62, "gap_is_direct": true, "least_direct_gap_eV": 1.62, "density_g_per_cm3": 2.15, "volume_Å3_per_atom": 11.11, "magnetic_order": "none", "covalent_groups_of_non_metals_per_formula_unit": {"C10H6N8": 1, "NO3": 2}, "dimensions_of_bonding": 1, "is_polar": false, "nearest_neighbours_Å": {"C–H": 1.08, "O–N": 1.23, "N–N": 1.3, "C–N": 1.33, "Cd–O": 2.4}, "neighbours": {"Cd": "4 O (2 at 2.40 and 2 at 2.46 Å) and 4 N (2 at 2.41 and 2 at 2.48 Å) [2 more N at 2.82 Å]", "C1": "2 N at 1.34 Å and 1 C at 1.46 Å", "C2": "1 N at 1.34 Å and 2 C at 1.39 and 1.46 Å", "C3, C4 and C5": "1 H at 1.08 to 1.09 Å, 1 N at 1.33 Å and 1 C at 1.39 Å (N–C–C 121 to 122°)", "O1 and O3": "1 N at 1.26 to 1.27 Å and 1 Cd at 2.40 to 2.46 Å (N–O–Cd 93 to 96°)", "O2": "1 N at 1.23 Å", "N1": "1 N at 1.30 Å, 1 C at 1.34 Å (N–N–C 119°) and 1 Cd at 2.48 Å", "N2": "1 N at 1.30 Å and 1 C at 1.34 Å (N–N–C 117°)", "N3": "3 O (1 at 1.23, 1 at 1.26 and 1 at 1.27 Å)", "N4": "2 C at 1.33 and 1.34 Å (117° apart) and 1 Cd at 2.41 Å", "N5": "2 C at 1.33 Å (117° apart)", "H1, H2 and H3": "1 C at 1.08 to 1.09 Å"}, "lowest_mixture_of_other_formulas": [{"formula": "N2", "space_group": "P4_2/mnm", "share_of_atoms": 0.258, "formation_energy_eV_per_atom": -0.047, "structure_is_from": "the Materials Project"}, {"formula": "C", "share_of_atoms": 0.239}, {"formula": "NH4HCO3", "space_group": "Pccn", "share_of_atoms": 0.227, "formation_energy_eV_per_atom": -0.965, "structure_is_from": "the Materials Project"}, {"formula": "CdCO3", "space_group": "R-3c", "share_of_atoms": 0.151, "formation_energy_eV_per_atom": -1.547, "structure_is_from": "the Materials Project"}, {"formula": "NH4CH2O2N", "space_group": "Ibam", "share_of_atoms": 0.125, "formation_energy_eV_per_atom": -0.731, "structure_is_from": "the Materials Project"}], "energy_above_that_mixture_meV_per_atom": 535}, "structure": {"cell": {"a": 17.902, "b": 6.243, "c": 13.828, "beta": 108.41}, "sites": [["Cd", "4e", 0, 0.2433, 0.25], ["C", "8f", 0.0528, 0.4576, 0.5846], ["C", "8f", 0.1138, 0.4141, 0.6814], ["C", "8f", 0.1661, 0.4839, 0.8508], ["C", "8f", 0.1748, 0.271, 0.6876], ["C", "8f", 0.227, 0.3406, 0.8561], ["O", "8f", 0.0043, 0.048, 0.6386], ["O", "8f", 0.098, 0.1852, 0.9747], ["O", "8f", 0.1131, 0.053, 0.3676], ["N", "8f", 0.0057, 0.4095, 0.4149], ["N", "8f", 0.0597, 0.3653, 0.5005], ["N", "8f", 0.0698, 0.0617, 0.9027], ["N", "8f", 0.1091, 0.4809, 0.2637], ["N", "8f", 0.2314, 0.2338, 0.7747], ["H", "8f", 0.1631, 0.4284, 0.4171], ["H", "8f", 0.1765, 0.1853, 0.6201], ["H", "8f", 0.2264, 0.1852, 0.0725]], "relaxed_in": "r²SCAN+rVV10", "before_relaxation": {"source": "a measured one from the Crystallography Open Database", "space_group": "C2/c", "cell": {"a": 18.011, "b": 6.374, "c": 13.943, "beta": 109.36}, "sites": [["Cd", "4e", 0, 0.2394, 0.25], ["C", "8f", 0.053, 0.4633, 0.5856], ["C", "8f", 0.114, 0.4246, 0.6839], ["C", "8f", 0.1666, 0.4986, 0.8523], ["C", "8f", 0.1753, 0.2848, 0.6928], ["C", "8f", 0.2279, 0.3599, 0.8601], ["O", "8f", 0.0062, 0.044, 0.6401], ["O", "8f", 0.0954, 0.1876, 0.972], ["O", "8f", 0.1111, 0.0537, 0.3702], ["N", "8f", 0.0067, 0.4099, 0.4157], ["N", "8f", 0.0613, 0.371, 0.5033], ["N", "8f", 0.0677, 0.0613, 0.9022], ["N", "8f", 0.109, 0.4686, 0.2641], ["N", "8f", 0.2326, 0.2516, 0.7806], ["H", "8f", 0.1658, 0.4278, 0.4112], ["H", "8f", 0.1763, 0.2106, 0.6341], ["H", "8f", 0.2323, 0.1582, 0.0758]]}}, "measured": ["Measured at 150 K: a = 18.011 Å, b = 6.374 Å, c = 13.943 Å and β = 109.36° (Oxtoby et al., CrystEngComm, 2005; COD 7203754). The relaxed volume is 2.9% smaller. In the measured cell, the relaxed fractional coordinates put every atom but H within 0.14 Å of its measured place, and every H within 0.26 Å. A measured place of H is often rough, above all where it was found with X-rays, which hardly see H and put it too near the atom that it is bonded to."], "notes_on_the_results": {"notes": ["DFT reaches this structure both by itself and after a learned potential has taken the relaxation's first steps. No distortion of lower symmetry was looked for, except any that an order of spins or orbitals brings, so the crystal may be unstable against one.", "Through its 4 O, Cd shares edges with 2 N. Through its 3 O, N3 shares an edge with 1 Cd. That count leaves out C.", "The strongest bonds, judged by their lengths, form chains, and the shortest contact between those is O–H at 2.27 Å. Between atoms other than H it is C–O at 2.87 Å.", "No moments survive from a start with parallel spins.", "The band gap is direct, at the zone-boundary point k = (1, 0, 0). Here k is in the reciprocal axes of the conventional cell."]}, "run_times": {"relaxation_and_ground_state": ["The learned potential PET-MAD, first guess at the structure, which DFT may not use (66 atoms): 32 s on 4 vCPUs (AMD EPYC).", "r²SCAN+rVV10 single point, 2 runs (66 atoms, 16 k-points, spin-polarised): 18 to 20 s each on 16 vCPUs (AMD EPYC).", "r²SCAN+rVV10 relaxation, 4 runs (66 atoms): from 21 s (15 k-points, 6 steps) to 49 s (16 k-points, 14 steps) on 16 vCPUs (AMD EPYC), summing to 2.0 min.", "r²SCAN+rVV10 single point with band energies, 2 runs (66 atoms, 16 k-points): 24 s (bands at 37 k-points) and 27 s (bands at 52 k-points) on 16 vCPUs (AMD EPYC).", "Together these used 58 vCPU-minutes."]}}